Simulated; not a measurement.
{"formula": "LaCO", "space_group": "C2/m", "property": "self-trapping of a carrier as a small polaron", "of": {"carrier": "electron"}, "method": {"name": "r²SCAN supercell at one k-point, searched from several distortions in PBEsol, with the carrier's self-interaction avoided by taking its energy from an orbital of the distorted, neutral cell and its forces from a run with a twentieth of it, and corrected for the cell's size", "program": "VASP 6.6.1, with our DFT code for the permittivities, and pydefect 0.10.1 for the correction", "known_error": "In 34 cases in oxides and halides, of which only three were free holes, it agreed with measurement on whether a carrier traps itself."}, "notes": ["The supercell has 48 atoms, and its images lie 9.7 Å apart. In that cell, at one mean-value k-point, away from Γ, VASP relaxed two starting distortions with PBEsol, and then with r²SCAN the two lowest that stayed localised. In r²SCAN, at that k-point, the undistorted cell's lowest empty orbital is 67% on La, 28% on C and 5% on O, counting only what lies within spheres about the atoms, which would miss much of it if it is s-like. The electron's level is the energy of the lowest empty orbital of the distorted, neutral cell.", "The remaining notes are on the crystal's structure and ground state.", "The gap in r²SCAN is typically 20 to 30% too narrow, by our tests."], "values": {"trapping_energy_eV": null}, "structure": {"cell": {"a": 7.087, "b": 4.003, "c": 7.351, "beta": 95.47}, "sites": [["La", "4i", 0.184, 0, 0.2077], ["C", "4i", 0.4594, 0, 0.5718], ["O", "4i", 0.1524, 0, 0.8794]], "relaxed_in": "r²SCAN", "starting_structure": "a calculated one from the Materials Project"}, "ground_state": {"method": "r²SCAN", "program": "our DFT code", "energy_above_hull_meV_per_atom": 34, "magnetic_order": "none"}, "notes_on_the_results": {"notes": ["Self-trapping energy: not settled, since not every starting structure's relaxation finished, and one that didn't might have led to the lowest state. Another starting structure left the electron on and around one C (one with 1 C and 4 La neighbours), where it gains 0.28 eV over a free one at the conduction-band bottom, so by this method the trapping energy is at least that.", "In that state its level lies 1.55 eV below the conduction-band bottom. But little of this electron lies on any one atom. Beside defects, such electrons came out up to 1 eV deeper than in HSE06, so it may really be free. In this small cell the electron is on the verge of spreading out, so these numbers are for the lowest-energy structure in which it stayed localised. The true polaron may be a little wider, with a slightly different energy, and its level's depth is less certain than usual. These numbers, and the structure below, are only for information and may be wrong.", "15% of its orbital is on one C, with 41% in all on four La and 15% on another C nearby. The first C's bond to C, of 1.25 Å, lengthens by 0.07 Å, and its 4 bonds to La, of 2.82 to 3.16 Å, shorten by between 0.00 and 0.27 Å.", "These energies already include pydefect's correction for the cell's small size, mostly for the ions' polarisation beyond it. It lowers the electron's energy by 0.41 eV and deepens its level by 0.72 eV, but those parts depend on the supercell. The correction uses a high-frequency permittivity of 4.1 to 4.7 by axis, and a static permittivity of 12.9 to 15.1 by axis."]}, "run_times": {"this_property": ["Our DFT code, r²SCAN single point (6 atoms, 96 k-points): 7 s on 4 vCPUs (AMD EPYC).", "Our DFT code, r²SCAN DFPT Γ-point phonons, permittivity and Born charges with their ground state (6 atoms, 96 k-points, further k-points of its own for the field's response): 13 s on 16 vCPUs (AMD EPYC).", "pydefect, finite-size charge corrections, 6 runs: 2 to 3 s each on 4 vCPUs, summing to 13 s."]}}